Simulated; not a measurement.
{"series": "Dopants on 3.12% of the Zn sites of cubic ZnS (8.0×10²⁰ cm⁻³)", "what_changes": "the dopant", "about": "These values are gathered from the members' own records, and the series may have further members that aren't given here. A pair of members is compared in the methods that have both. The methods disagree on it if two put it in opposite orders, each by more than any stated margin, and it's otherwise too close to tell if one is within that margin. Signs are counted likewise. A percentage is null where the mean size is within the margin. Agreement between methods doesn't show that they're right.", "quantities": [{"quantity": "free electrons for each dopant, with holes negative", "methods_and_checks": ["Plane-wave PAW calculations in VASP 6.6.1 (our patched build) of ordered supercells with the undoped lattice, on r²SCAN's structures (with rVV10 in a layered host), with no spin–orbit coupling. Our own script unfolds their bands onto the host's."], "members": [{"member": "Al", "note": "In HSE06, r²SCAN, TASK and LAK its effect on the Fermi level is uncertain.", "HSE06": 1.0, "r²SCAN": 1.0, "TASK": 1.0, "LAK": 1.0}, {"member": "Ga", "note": "In r²SCAN, TASK and LAK it has a moment. In r²SCAN its carriers are neither clearly free nor clearly bound. In r²SCAN, TASK and LAK a band edge isn't well defined.", "TASK": 0.0, "LAK": 0.0}, {"member": "In", "note": "In r²SCAN, TASK and LAK it has a moment. In r²SCAN its carriers are neither clearly free nor clearly bound. In r²SCAN, TASK and LAK a band edge isn't well defined.", "TASK": 0.0, "LAK": 0.0}], "agreement": {"margin": 0.15, "all methods": {"on_each_member's_sign": {"agree": 1, "disagree": 0, "too_close_to_tell": 2}, "on_each_pair's_order": {"agree": 2, "disagree": 0, "too_close_to_tell": 1}}, "LAK against TASK": {"on_each_member's_sign": {"agree": 1, "disagree": 0, "too_close_to_tell": 2}, "on_each_pair's_order": {"agree": 2, "disagree": 0, "too_close_to_tell": 1}, "mean_difference": 0.0, "mean_absolute_difference_as_percent_of_the_mean_size": 0.0, "mean_absolute_difference_in_changes_between_members_as_percent_of_their_mean_size": 0.0}}}, {"quantity": "the gap between the cell's own filled and empty bands, at the undoped lattice, in eV", "methods_and_checks": ["Plane-wave PAW calculations in VASP 6.6.1 (our patched build) of ordered supercells with the undoped lattice, on r²SCAN's structures (with rVV10 in a layered host), with no spin–orbit coupling. Our own script unfolds their bands onto the host's. It's over the k-points that were run, and counts the dopant's own bands. It's negative where they overlap, and isn't given where the carriers are clearly free or a band is partly filled."], "members": [{"member": "Al", "note": "In HSE06, r²SCAN, TASK and LAK its effect on the Fermi level is uncertain."}, {"member": "Ga", "note": "In r²SCAN, TASK and LAK it has a moment. In r²SCAN its carriers are neither clearly free nor clearly bound. In r²SCAN, TASK and LAK a band edge isn't well defined.", "r²SCAN": -0.061, "TASK": 0.587, "LAK": 0.299}, {"member": "In", "note": "In r²SCAN, TASK and LAK it has a moment. In r²SCAN its carriers are neither clearly free nor clearly bound. In r²SCAN, TASK and LAK a band edge isn't well defined.", "r²SCAN": -0.083, "TASK": 0.644, "LAK": 0.31}], "agreement": {"margin": 0.01, "all methods": {"on_each_member's_sign": {"agree": 0, "disagree": 2}, "on_each_pair's_order": {"agree": 0, "disagree": 1}}, "TASK against r²SCAN": {"on_each_member's_sign": {"agree": 0, "disagree": 2}, "on_each_pair's_order": {"agree": 0, "disagree": 1}, "mean_difference": 0.688, "mean_absolute_difference_as_percent_of_the_mean_size": 954.9, "mean_absolute_difference_in_changes_between_members_as_percent_of_their_mean_size": 359.1}, "LAK against r²SCAN": {"on_each_member's_sign": {"agree": 0, "disagree": 2}, "on_each_pair's_order": {"agree": 0, "disagree": 1}, "mean_difference": 0.377, "mean_absolute_difference_as_percent_of_the_mean_size": 522.9, "mean_absolute_difference_in_changes_between_members_as_percent_of_their_mean_size": 150.0}}}, {"quantity": "the lattice's mean linear strain over the dopants' density, in Å³", "methods_and_checks": [{"for": ["Al"], "about": "r²SCAN in VASP 6.6.1 (our patched build): the stress of an ordered supercell, relaxed at the undoped lattice, over the host's stiffness. Against measured lattices, for 17 dopants in Si, Ge, diamond, GaAs, GaSb and two oxides, the median error in the strain over the dopants' density was 0.25 Å³, or 9%, with every sign right, which passed our check. In those oxides, Nb's in SrTiO₃ was 1% too large, and Sn's in In₂O₃ 37% too small. It has no layered host. "}, {"for": ["Ga", "In"], "about": "r²SCAN in VASP 6.6.1 (our patched build): the stress of an ordered supercell, relaxed at the undoped lattice, over the host's stiffness. Against measured lattices, for 17 dopants in Si, Ge, diamond, GaAs, GaSb and two oxides, the median error in the strain over the dopants' density was 0.25 Å³, or 9%, with every sign right, which passed our check. In those oxides, Nb's in SrTiO₃ was 1% too large, and Sn's in In₂O₃ 37% too small. It has no layered host."}], "members": [{"member": "Al", "note": "In HSE06, r²SCAN, TASK and LAK its effect on the Fermi level is uncertain.", "r²SCAN": 3.35}, {"member": "Ga", "note": "In r²SCAN, TASK and LAK it has a moment. In r²SCAN its carriers are neither clearly free nor clearly bound. In r²SCAN, TASK and LAK a band edge isn't well defined.", "r²SCAN": 3.18}, {"member": "In", "note": "In r²SCAN, TASK and LAK it has a moment. In r²SCAN its carriers are neither clearly free nor clearly bound. In r²SCAN, TASK and LAK a band edge isn't well defined.", "r²SCAN": 6.19}]}]}